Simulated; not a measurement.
{"formula": "SrSc4Pd5", "space_group": "P4/mmm", "property": "orbital make-up of the electronic states", "method": {"name": "r²SCAN, with Löwdin's projections of the states", "program": "our DFT code", "known_error": "In our tests on 61 crystals, our DFT code and VASP agreed within 0.05 eV on a centre and 1 point on a share nine times in ten, but another choice of orbitals often changes a share by 10 to 60% of itself, and typically moves a centre by 0.1 eV, or by 0.3 for an early metal's d and 0.7 for a metal's p."}, "notes": ["Our DFT code projects the states on free atoms' orbitals, made orthogonal by Löwdin's method, and our own script averages over energy, so counts and shares are approximate.", "A shell's centre is the mean energy of the middle 80% of its filled states, over all its element's atoms, and its marks are the means around their 10% and 90% points. Its count includes its share of the bonds, so a formally empty shell has one too.", "Energies are from the Fermi level, and states are counted down to −12 eV, or −17 for Sc 3d. A shell may have gaps between its marks, so its centre is a mean and needn't be a level. Weight in a distant band can pull a mark far out, and the centre too.", "Densities of states are of both spins, and are converged to about 5%, except beside narrow peaks and in dips. Those at the Fermi level are averaged over about 0.1 eV, so beside a steep edge they take in its tail.", "The rest of the states lies in shells that aren't named, such as most elements' outer s, or in no orbital, as between the atoms. Most metals' empty p shells aren't projected on, so their neighbours' counts and shares take in part of that weight.", "The empty d shell of Sr is projected on for the shares, and not for the counts.", "The d shells of Sr and Sc are wide enough to take in part of the neighbours' states, so their weight in the filled states and at the Fermi level can be too high."], "structure": {"cell": {"a": 3.349, "c": 17.116}, "sites": [["Sr", "1a", 0, 0, 0], ["Sc", "2g", 0, 0, 0.2156], ["Sc", "2g", 0, 0, 0.4059], ["Pd", "1d", 0.5, 0.5, 0.5], ["Pd", "2h", 0.5, 0.5, 0.1345], ["Pd", "2h", 0.5, 0.5, 0.3155]], "relaxed_in": "r²SCAN", "starting_structure": "a calculated one from the Alexandria database"}, "values": {"filled_shells": {"Sc 3d": {"electrons_per_atom": 1.7, "centre_eV": -2.44, "lower_mark_eV": -4.5, "upper_mark_eV": -0.3}, "Pd 4d": {"electrons_per_atom": 9.3, "centre_eV": -3.52, "lower_mark_eV": -4.4, "upper_mark_eV": -2.5}}, "states_at_the_fermi_level_per_eV_per_atom": 0.54, "mean_states_per_eV_per_atom_in_ranges_from_the_fermi_level": {"−1.5 to 0 eV": 0.47, "−0.3 to 0 eV": 0.54, "0 to 0.3 eV": 0.54, "0 to 1.5 eV": 0.94}, "shares_at_the_fermi_level_percent": {"Sc 3d": 48, "Sr 4d": 12, "Pd 4d": 12, "the rest": 29}, "states_at_the_fermi_level_per_eV_per_atom_of_its_element": {"Sr 4d": 0.64, "Sc 3d": 0.64, "Pd 4d": 0.13}}, "ground_state": {"method": "r²SCAN", "program": "our DFT code", "energy_above_hull_meV_per_atom": 10, "magnetic_order": "none"}, "notes_on_the_results": {"notes": ["Within 1.5 eV of the Fermi level the density of states, per eV and atom and averaged over about 0.1 eV, is highest (1.52) at +1.10 eV. Within 1.5 eV of the Fermi level it is lowest (0.33) at the lower end of that range."]}, "run_times": {"this_property": ["Our DFT code, r²SCAN single point with density of states, 2 runs (10 atoms, 363 k-points, 1,600-point k-mesh for the density of states): 21 s each on 16 vCPUs (AMD EPYC).", "Of these, the runs added for the analysis of the shells (methods run: r²SCAN) used 5.6 vCPU-minutes.", "Of these, the runs added for the analysis of the Fermi level (methods run: r²SCAN) used 5.6 vCPU-minutes.", "A calculation may also rest on runs that weren't added for it."]}}